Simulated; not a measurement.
{"formula": "Y3Ni7B2", "space_group": "R-3m", "property": "electric field gradients and quadrupole couplings", "method": {"name": "r²SCAN", "program": "our DFT code", "known_error": "In our tests on 74 crystals, 83 quadrupole couplings of various elements lay typically 10% from the measured ones, and within 25% four times in five, though small ones can be far off."}, "notes": ["The gradients are for atoms at rest. Vzz is the tensor's principal value of largest size. A coupling is the size of eQVzz/h, for the isotope's tabulated quadrupole moment Q (Stone, IAEA, INDC(NDS)-0833, 2021). A site's number counts its element's sites in the structure's order."], "caution": "Some of these results are doubtful; see the notes after them.", "structure": {"cell": {"a": 5.063, "c": 21.292}, "sites": [["Y", "3a", 0, 0, 0], ["Y", "6c", 0, 0, 0.1447], ["Ni", "3b", 0, 0, 0.5], ["Ni", "18h", 0.1646, 0.8354, 0.4001], ["B", "6c", 0, 0, 0.3315]], "relaxed_in": "r²SCAN", "starting_structure": "a guess, made by putting other elements into a structure that a learned potential had relaxed, and scaling its cell"}, "values": {"sites": {"Y1": {"Vzz_1e21_V_per_m2": 12.2, "asymmetry": 0.0}, "Y2": {"Vzz_1e21_V_per_m2": -1.32, "asymmetry": 0.0}, "Ni1": {"Vzz_1e21_V_per_m2": -2.34, "asymmetry": 0.0, "isotope": "61Ni", "quadrupole_coupling_size_MHz": 9.15, "highest_NQR_line_MHz": 4.58}, "Ni2": {"Vzz_1e21_V_per_m2": -1.06, "asymmetry": 0.3, "isotope": "61Ni", "quadrupole_coupling_size_MHz": 4.17, "highest_NQR_line_MHz": 2.12}, "B": {"Vzz_1e21_V_per_m2": -0.3, "asymmetry": 0.0, "Vzz_axis": "along c", "isotope": "11B", "quadrupole_coupling_size_MHz": 0.298, "highest_NQR_line_MHz": 0.149}}}, "ground_state": {"method": "r²SCAN", "program": "our DFT code", "energy_above_hull_meV_per_atom": 9, "magnetic_order": "none"}, "notes_on_the_results": {"notes": ["By Löwdin's projections, B's p orbital along the axis of Vzz holds 0.99 electrons, and the two across it 0.93 each on average. These counts move charge from anions to cations, so they compare only between sites with like neighbours, and to about 0.03 electron. In our tests an imbalance of under 0.2 electron followed the gradient poorly.", "The gradient at Ni1 and Ni2 is less sure than the known error says. In our repeats of gradients over 0.3 × 10²¹ V/m² that passed our other checks, our DFT code's and VASP's sizes differed by over a quarter at 17 of 48 sites of Ni and 12 of 44 of Ir, against 4% of all others.", "At Y1, Y2, Ni1 and Ni2, a coarser mesh of k-points may change the gradient by up to a quarter, or by 0.04 × 10²¹ V/m² where it is small.", "The remaining notes are on the crystal's structure and ground state.", "The crystal lies 9 meV per atom above another structure of this formula, one from the Materials Project in space group P6_3/mmc."]}, "run_times": {"this_property": ["Our DFT code, r²SCAN single point with electric field gradients (12 atoms, 1,323 k-points): 14 s on 16 vCPUs (AMD EPYC).", "Our DFT code, r²SCAN single point with electric field gradients (12 atoms, 675 k-points): 22 s on 4 vCPUs (AMD EPYC).", "Our DFT code, r²SCAN single point (12 atoms, 675 k-points): 31 s on 4 vCPUs (AMD EPYC).", "Together these used 7.3 vCPU-minutes."]}}